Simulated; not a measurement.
{"formula": "C3H8N4O2", "space_group": "P2_1/c", "property": "Bader charges", "method": {"name": "r²SCAN+rVV10, with Bader's analysis of the density", "program": "our DFT code", "known_error": "In our tests on over 100 crystals, our DFT code's and VASP's mean charges of an element differed by 0.01 e in the median, and by about 0.3 e at most, in perchlorates, where our DFT code's match a calculation with all the electrons."}, "notes": ["Sites are numbered by element in the order of the structure's list, and are given only where an element's atoms differ by 0.05 e or more.", "A Bader charge is not an oxidation state: in a salt it's usually smaller, and in an alloy it also counts how the atoms share the space.", "Our own script averages the atoms' charges, and gives any maximum of the density on a bond between two like atoms of a non-metal or metalloid to those atoms.", "The remaining notes are on the crystal's structure and ground state.", "In a crystal of molecules, the gap in r²SCAN+rVV10 was typically 35 to 45% narrower than by G₀W₀ in our tests."], "caution": "The crystal's structure or ground state is in some doubt; see the notes after the results.", "structure": {"cell": {"a": 4.004, "b": 15.74, "c": 9.497, "beta": 108.57}, "sites": [["C", "4e", 0.1683, 0.0988, 0.399], ["C", "4e", 0.2491, 0.0716, 0.2596], ["C", "4e", 0.2129, 0.6241, 0.4625], ["H", "4e", 0.1006, 0.2224, 0.1526], ["H", "4e", 0.0327, 0.1599, 0.3826], ["H", "4e", 0.0037, 0.0518, 0.4295], ["H", "4e", 0.1904, 0.5046, 0.3886], ["H", "4e", 0.2233, 0.7462, 0.5163], ["H", "4e", 0.3836, 0.0104, 0.2767], ["H", "4e", 0.4248, 0.1173, 0.2329], ["H", "4e", 0.4125, 0.1057, 0.4917], ["O", "4e", 0.0593, 0.121, 0.7243], ["O", "4e", 0.426, 0.225, 0.8067], ["N", "4e", 0.0618, 0.5617, 0.3697], ["N", "4e", 0.088, 0.7027, 0.4421], ["N", "4e", 0.327, 0.1499, 0.8178], ["N", "4e", 0.4973, 0.0972, 0.9251]], "relaxed_in": "r²SCAN+rVV10", "starting_structure": "a measured one from the Crystallography Open Database"}, "values": {"mean_charges_e": {"C": 0.7, "H": 0.21, "O": -0.56, "N": -0.67}, "charges_of_unlike_sites_e": {"C1": -0.01, "C2": 0.39, "C3": 1.73, "H1": 0.52, "H2": 0.01, "H3": 0.02, "H4": 0.51, "H5": 0.5, "H6": 0.06, "H7": 0.03, "H8": 0.03, "O1": -0.53, "O2": -0.59, "N1": -1.3, "N2": -1.33, "N3": 0.63, "N4": -0.66}, "mean_basin_volumes_Å3": {"C": 7.3, "H": 4.9, "O": 16.2, "N": 12.0}}, "ground_state": {"method": "r²SCAN+rVV10", "program": "our DFT code", "energy_above_hull_meV_per_atom": 324, "magnetic_order": "none"}, "notes_on_the_results": {"notes": ["The remaining notes are on the crystal's structure and ground state.", "Its volume ends 8% smaller and its cell's a ends 7% shorter than in the measured structure from which it began. The calculation leaves out thermal and zero-point expansion."]}, "run_times": {"this_property": ["Our DFT code, r²SCAN+rVV10 single point with Bader charges (68 atoms, 72 k-points): 44 s on 16 vCPUs (Intel Xeon)."]}}